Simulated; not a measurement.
{"formula": "Ta2VAu2", "space_group": "I4/mmm", "property": "plasma frequency and Fermi velocity", "method": {"name": "r²SCAN", "program": "The DFT code and BoltzTraP2 26.3.1", "known_error": "In our tests on 28 metals, its plasma frequencies missed the measured ones by 13% in the median and were mostly too high, most of all in the magnets Fe and FeSn, at 1.7 and 2.6 times the measured."}, "notes": ["BoltzTraP2 interpolated the bands from 212 irreducible k-points. The sums over the Fermi surface are at 300 K, without spin–orbit coupling. The plasma frequency is Drude's, unscreened. All electrons are taken to have one mean free path λ, which isn't calculated. Correlations that make electrons heavier are left out."], "structure": {"cell": {"a": 3.289, "c": 15.408}, "sites": [["Ta", "4e", 0, 0, 0.4049], ["V", "2a", 0, 0, 0], ["Au", "4e", 0, 0, 0.1962]], "relaxed_in": "r²SCAN", "starting_structure": "a calculated one from the Open Quantum Materials Database"}, "values": {"plasma_frequency_eV": 3.96, "rms_fermi_velocity_1e5_m_per_s": 3.75, "resistivity_times_mean_free_path_1e-16_ohm_m2": 12.3, "lowest_plasma_frequency_eV": 3.11, "highest_plasma_frequency_eV": 4.33, "resistivity_times_mean_free_path_along_best_axis_1e-16_ohm_m2": 10.5, "resistivity_times_mean_free_path_along_worst_axis_1e-16_ohm_m2": 18.9}, "ground_state": {"method": "r²SCAN", "program": "dft", "energy_above_hull_meV_per_atom": 18, "magnetic_order": "none"}, "notes_on_the_results": {"notes": ["The plasma frequency is 4.33 eV in the ab plane and 3.11 along c, with a root mean square of 3.96. On their own k-mesh, these sums have 0.71 states per eV and atom at the Fermi level.", "The resistivity times λ is 10.5 × 10⁻¹⁶ Ω m² in the ab plane and 18.9 along c, with a harmonic mean of 12.3."]}, "run_times": {"this_property": ["r²SCAN single point with band energies, 3 runs (5 atoms, 576 k-points): from 10 s (bands at 87 k-points) to 20 s (bands at 320 k-points) on 4 vCPUs (AMD EPYC), summing to 44 s.", "BoltzTraP2, band interpolation and Boltzmann transport, 2 runs (5 atoms, 4 bands): 3 s (87 irreducible k-points) and 4 s (212 irreducible k-points) on 4 vCPUs (Intel Xeon).", "Together these used 3.4 vCPU-minutes."]}}